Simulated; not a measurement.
{"formula": "BaCdF4", "space_group": "Cmc2_1", "property": "relaxed structure and formation energy", "method": {"name": "r²SCAN", "program": "dft", "known_error": "On oxides and halides in our tests, it missed measured formation enthalpies by 0.07 eV per atom and volumes by 1% on average. Its competing phases and elements may have used any of our builds. Put on one zero, their energies agreed within 0.13 meV per atom in nine of ten, but about one magnetic run in fifty ended in another state."}, "notes": ["The hull is built from a list of measured and predicted phases of these elements, in the same method. Most of those were relaxed by a learned potential and then loosely by DFT, which in a few left the potential's cell as it was.", "A label such as F1 counts that element's sites, in the structure's order.", "The formation energy is relative to bcc Ba, hcp Cd and F₂ molecules.", "Our list of phases has no other structure of this formula, so none was compared.", "The gap of a halide in r²SCAN is typically 25 to 35% too narrow, by our tests."], "values": {"formation_energy_eV_per_atom": -3.305, "energy_above_hull_meV_per_atom": 35, "cohesive_energy_eV_per_atom": 4.41, "band_gap_eV": 4.61, "gap_is_direct": false, "least_direct_gap_eV": 4.94, "density_g_per_cm3": 5.27, "volume_Å3_per_atom": 17.1, "magnetic_order": "none", "dimensions_of_bonding": 3, "is_polar": true, "nearest_neighbours_Å": {"Cd–F": 2.18, "Ba–F": 2.58}, "neighbours": {"Ba": "10 F (9 at 2.58 to 2.97 and 1 at 3.50 Å) [1 more F at 4.13 Å]", "Cd": "6 F at 2.18 to 2.29 Å [CdF₆ octahedron, angles 72 to 113°]", "F1": "2 Cd at 2.20 Å (172° apart) and 2 Ba at 2.84 and 3.50 Å", "F2": "1 Cd at 2.26 Å and 3 Ba (1 at 2.58 and 2 at 2.68 Å)", "F3": "1 Cd at 2.21 Å and 3 Ba (2 at 2.71 and 1 at 2.83 Å)", "F4": "2 Cd at 2.18 and 2.29 Å (125° apart) and 2 Ba at 2.97 Å"}, "shortest_distances_of_other_pairs_Å": {"Ba–Cd": 3.7, "Cd–Cd": 3.97}, "lowest_mixture_of_other_formulas": [{"formula": "BaF2", "space_group": "Fm-3m", "share_of_atoms": 0.5, "formation_energy_eV_per_atom": -4.183, "structure_is_from": "the Materials Project"}, {"formula": "CdF2", "space_group": "Fm-3m", "share_of_atoms": 0.5, "formation_energy_eV_per_atom": -2.495, "structure_is_from": "the Materials Project"}], "energy_above_that_mixture_meV_per_atom": 35}, "structure": {"cell": {"a": 4.391, "b": 15.937, "c": 5.866}, "sites": [["Ba", "4a", 0, 0.1664, 0], ["Cd", "4a", 0, 0.416, 0.0436], ["F", "4a", 0, 0.0916, 0.5613], ["F", "4a", 0, 0.2979, 0.2575], ["F", "4a", 0, 0.322, 0.7676], ["F", "4a", 0, 0.4553, 0.4194]], "relaxed_in": "r²SCAN", "before_relaxation": {"source": "a calculated one, made by putting other elements into a structure from the Materials Project or the Crystallography Open Database and relaxing it with the learned potential PET-OMat", "space_group": "Cmc2_1", "cell": {"a": 4.403, "b": 16.11, "c": 6.189}, "sites": [["Ba", "4a", 0, 0.1676, 0], ["Cd", "4a", 0, 0.4174, 0.0538], ["F", "4a", 0, 0.0896, 0.5953], ["F", "4a", 0, 0.2969, 0.2592], ["F", "4a", 0, 0.3281, 0.7727], ["F", "4a", 0, 0.4552, 0.42]]}}, "notes_on_the_results": {"notes": ["DFT reaches this structure both by itself and after a learned potential has taken the relaxation's first steps. No distortion of lower symmetry was looked for, except any that an order of spins or orbitals brings, so the crystal may be unstable against one.", "Through its 10 F, Ba shares faces with 2 Ba and 2 Cd, edges with 4 Ba and 3 Cd, and corners with 2 Ba and 2 Cd. Through its 6 F, Cd shares faces with 2 Ba, edges with 3 Ba, and corners with 2 Ba and 4 Cd (Cd–F–Cd 125 to 172°).", "No moments survive from a start with parallel spins.", "The band gap is indirect, from a point near k = (0.5, 0.5, 0.28) to Γ. The least direct gap lies at Γ. Here k is in the reciprocal axes of the conventional cell."]}, "run_times": {"relaxation_and_ground_state": ["r²SCAN single point, 3 runs (12 atoms): from 29 s to 34 s (both of those: 48 k-points, spin-polarised) on 4 vCPUs (Intel Xeon), summing to 92 s.", "r²SCAN relaxation, 2 runs (12 atoms): 21 s (36 k-points, 5 steps) and 29 s (48 k-points, 6 steps) on 4 vCPUs (Intel Xeon).", "r²SCAN single point with band energies, 2 runs (12 atoms, 48 k-points): 18 s (bands at 13 k-points) and 36 s (bands at 63 k-points) on 4 vCPUs (Intel Xeon).", "Together these used 13 vCPU-minutes."]}}